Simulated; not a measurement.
{"formula": "Cs2TlYCl6", "space_group": "P2_1/c", "property": "refractive index and optical absorption", "method": {"name": "r²SCAN+rVV10 by independent particles, moved to HSE06's gap, without excitons, local fields, phonons or spin–orbit coupling", "program": "dft", "known_error": "In our tests on 54 crystals with direct gaps over 1.2 eV, it missed the refractive index measured below the gap by 3% on average, while Abbe numbers were about a quarter too high, and absorption near the edge was often only half the measured."}, "notes": ["If p, d or f levels of Tl form a band edge, spin–orbit coupling mixes them, which can brighten a weak or forbidden transition, though not one that parity forbids.", "The onsets share the error of HSE06's gap. In our tests on ten halides of Tl or Pb, HSE06 without spin–orbit coupling missed the measured gap by 0.3 eV on average, either way.", "In our tests on five halides of Tl or Pb, HSE06's gap with the coupling was 0.4 to 1.0 eV narrower than the measured one.", "Coordinates of k are in the reciprocal axes of the conventional cell.", "The remaining notes are on the crystal's structure and ground state.", "The gap of a halide in r²SCAN+rVV10 is typically 25 to 35% too narrow, by our tests.", "With spin–orbit coupling a gap in r²SCAN+rVV10 is usually too narrow, so it needn't be nearer the real one than the gap without."], "caution": "Some of these results are doubtful; see the notes after them.", "values": {"refractive_index_at_long_wavelengths": 1.73, "electronic_permittivity": 2.99, "refractive_index_at_589_nm": 1.76, "refractive_index_at_589_nm_by_polarisation": {"at 10° from a": 1.76, "at 44° from c": 1.76, "along b": 1.77}, "birefringence_at_long_wavelengths": 0.01, "birefringence_at_589_nm": 0.011, "abbe_number": 33, "onset_of_direct_absorption_at_1_per_μm_eV": 5.35, "onset_above_band_gap_eV": 0.09, "onset_of_direct_absorption_at_10_per_μm_eV": 5.51, "direct_absorption_at_589_nm_per_μm": 0, "efficiency_of_an_ideal_solar_cell_0.5_μm_thick_by_direct_absorption_percent": 0.0}, "structure": {"cell": {"a": 7.576, "b": 8.128, "c": 13.454, "beta": 123.47}, "sites": [["Cs", "4e", 0.2284, 0.0654, 0.7521], ["Tl", "2a", 0, 0, 0], ["Y", "2d", 0.5, 0, 0.5], ["Cl", "4e", 0.177, 0.1728, 0.4666], ["Cl", "4e", 0.2921, 0.7229, 0.4645], ["Cl", "4e", 0.3402, 0.0141, 0.2701]], "relaxed_in": "r²SCAN+rVV10", "starting_structure": "a calculated one from the Alexandria database"}, "ground_state": {"method": "r²SCAN+rVV10", "program": "dft", "energy_above_hull_meV_per_atom": 16, "magnetic_order": "none"}, "notes_on_the_results": {"notes": ["Every transition is moved up by 0.65 eV, which makes the least direct gap 5.30 eV, as in HSE06. The band gap in HSE06 is 5.26 eV, and without phonons nothing is absorbed between the two.", "The transition across r²SCAN+rVV10's least direct gap, at the zone-boundary point k = (0.5, 0, 0), is weak: its Kane energy 2|p|²/m is 0.96 eV, as a mean over polarisations. That is summed over the 2 transitions within about 0.03 eV of the lowest. The first transition at that point whose mean Kane energy is 1 eV or more lies 0.06 eV higher.", "The polarisations' onsets lie close together: their spread, from where one reaches 1 per μm to where all do, is 0.03 eV.", "Up to 12 eV, the mean ε₂, smoothed by 0.1 eV, has peaks of 1.6 at 5.8 eV, 4.9 at 6.8 eV and 3.1 at 9.7 eV.", "Spin–orbit coupling, which is left out, narrows the least direct gap by 0.38 eV, and may move the onsets by as much.", "The remaining notes are on the crystal's structure and ground state.", "Learned potentials relaxed some other structures of this formula and put them higher, and DFT didn't calculate them, so one may still be lower."]}, "run_times": {"this_property": ["HSE06 single point with band energies (20 atoms, 8 k-points, bands at 6 k-points): 29 s on 16 vCPUs (Intel Xeon).", "r²SCAN+rVV10 single point with independent-particle optics (20 atoms, 24 k-points, 12-point k-mesh for the optics, 212 bands, k·p interpolation between the k-points): 3.0 min on 4 vCPUs (Intel Xeon).", "r²SCAN+rVV10 single point with independent-particle optics (20 atoms, 24 k-points, 1 k-point for the optics, 73 empty bands): 32 s on 16 vCPUs (Intel Xeon).", "Together these used 28 vCPU-minutes."]}}